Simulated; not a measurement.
{"formula": "K2FeO4", "space_group": "Pnma", "property": "effective masses", "method": {"name": "r²SCAN+U without spin–orbit coupling or phonons, as the bare bands' conductivity masses, averaged over each edge's carriers at 300 K", "program": "The DFT code and BoltzTraP2 26.3.1"}, "notes": ["A carrier's mass is the harmonic mean over directions.", "The distance to the next band is the least at one k-point, among the states within 0.1 eV of the edge.", "The moments are held in their order, which a real crystal may have lost at 300 K. Another order, even of nearly the same energy, can halve or double a heavy mass.", "Values are capped at 50 mₑ. A heavier mass is only rough, and the interpolation's noise can make it far too light.", "These masses can depend strongly on the U, and with the same U two codes differed by a quarter in one of our tests. Real carriers in such a crystal may hop as small polarons, which are left out.", "Coordinates of k are in the reciprocal axes of the conventional cell.", "The remaining notes are on the crystal's structure and ground state.", "In our tests on oxides, the gap in r²SCAN with a U missed measured ones by 0.5 eV on average, and was about as often too wide as too narrow.", "r²SCAN+U can choose the wrong magnetic order, or give one to a crystal that really has none."], "caution": "Some of these results are doubtful; see the notes after them.", "structure": {"cell": {"a": 7.648, "b": 5.789, "c": 10.263}, "sites": [["K", "4c", 0.0168, 0.25, 0.1952], ["K", "4c", 0.3387, 0.25, 0.9107], ["Fe", "4c", 0.2691, 0.25, 0.5774], ["O", "4c", 0.2031, 0.25, 0.4248], ["O", "4c", 0.4824, 0.25, 0.5866], ["O", "8d", 0.1896, 0.019, 0.6486]], "relaxed_in": "r²SCAN+U (U = 2.5 eV on Fe)", "starting_structure": "a calculated one from the Materials Project"}, "values": {"electron_mass_mₑ": 5.2, "electron_masses_by_direction_mₑ": {"along b": 2.4, "along c": 7.0, "along a": "over 50"}, "electron_density_of_states_mass_mₑ": 12, "effective_density_of_conduction_states_at_300_K_per_cm3": 1e+21, "conduction_bottom_at": "zone-boundary point k = (0.5, 0, 0)", "distance_to_the_next_conduction_band_of_its_spin_eV": 0.0, "hole_mass_mₑ": 12, "hole_masses_by_direction_mₑ": {"along b": 5.2, "along c": 27, "along a": "over 50"}, "hole_density_of_states_mass_mₑ": 17, "effective_density_of_valence_states_at_300_K_per_cm3": 1.8e+21, "valence_top_at": "zone-boundary point k = (0.5, 0, 0)", "distance_to_the_next_valence_band_of_its_spin_eV": 0.0}, "ground_state": {"method": "r²SCAN+U", "program": "dft", "energy_above_hull_meV_per_atom": 73, "magnetic_order": "antiferromagnetic", "kind_of_order_is_decided_in_this_method": false}, "notes_on_the_results": {"notes": ["Electrons, whose edge lies at the zone-boundary point k = (0.5, 0, 0): 2.36 mₑ along b, 6.98 along c and 73 along a, with a harmonic mean of 5.17. Their density-of-states mass, with all bands and valleys, is 12.0 mₑ. At the edge's own wavevector, the next band of its spin lies 0.12 eV higher. Among the states within 0.1 eV of the edge, that vertical distance falls to zero.", "Holes, whose edge lies at the zone-boundary point k = (0.5, 0, 0): 5.18 mₑ along b, 27.3 along c and 59 along a, with a harmonic mean of 12.2. Their density-of-states mass, with all bands and valleys, is 17.1 mₑ. At the edge's own wavevector, the next band of its spin lies 0.12 eV lower. Among the states within 0.1 eV of the edge, that vertical distance falls to zero.", "The remaining notes are on the crystal's structure and ground state.", "The magnetic order is undecided, since the lowest states are too close to rank with confidence.", "The gap depends on the order: in r²SCAN+U and on the same k-points, another state, with a net moment of 1.0 μB per formula unit, has a gap that is 0.14 eV narrower."], "on_the_method": {"known_error": "We have no test on magnets or on bands as narrow as its electrons' and holes', whose masses depend strongly on the functional and the U, and whose real carriers often hop as small polarons."}}, "run_times": {"this_property": ["r²SCAN+U single point with band energies, 5 runs (28 atoms, 90 k-points, spin-polarised): from 51 s (bands at 30 k-points) to 3.7 min (bands at 320 k-points) on 16 vCPUs (AMD EPYC), summing to 12 min.", "BoltzTraP2, band interpolation and Boltzmann transport (28 atoms, 30 bands, 426 irreducible k-points): 7 s on 4 vCPUs (Intel Xeon).", "Together these used 3.3 vCPU-hours."]}}